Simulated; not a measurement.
{"step": "SiH3CH3* → CH3* + SiH3*", "covered_by": "CH3*, 8 in the cell, or 6.5 a nm²", "face": "tetragonal MoSi₂(112)", "about": "Part of a network of reactions for the thermal atomic layer deposition of MoSi2 on itself. The slab was cut from the crystal at rev-vdW-DF2's lattice (a = 3.215, c = 7.867 Å), and is 8.3 Å thick, with its lowest 57% of atoms held and Si outermost. In rev-vdW-DF2 it had the lowest surface energy of 19 endings of 9 low-index faces that aren't polar, each in its smallest cell, at chemical potentials midway between those of the film's equilibria with its two neighbouring solids. In rev-vdW-DF2's tests of this slab with Cl, CO and an adatom, a finer k-mesh than the energies' moved an energy of adsorption by up to 0.02 eV (1.8%), a wider cell (where the site was the same) by 0.03 eV (2.3%), and more held layers by 0.09 eV (7.4%), where the percentages are of those energies' mean size. Its outer atoms shift off their symmetric places, in patterns that lie within 0.02 eV a cell of one another. The film is taken to be this form of the crystal, though it may grow in another, or be amorphous.", "method": "Plane-wave PAW DFT in our DFT code. rev-vdW-DF2 made the structures and vibrations, from starts that learned potentials proposed, and r²SCAN+rVV10, optB88-vdW and RPBE are single points on those structures. optB88-vdW is close kin to rev-vdW-DF2, so their agreement shows little. RPBE has no dispersion, so it binds large fragments too weakly, to the slab and to each other. A star marks what is adsorbed. Energies are electronic, with no zero-point energy unless they say so. PET-MAD ran with D3 dispersion. The slab is Mo24Si60, with its lowest 48 atoms held, in a cell of 1.24 nm² by 27.5 Å, with a dipole correction. Its k-mesh is 2×2 shifted for structures and 3×3 for energies, which are extrapolated from a Gaussian smearing of 0.2 eV. Each energy had a search for lower electronic states. rev-vdW-DF2's also tested for a magnet, and the other methods have spin only where it found one. In a bond or a structure the slab's atoms are marked (s) and the layer's (l), and z is from the slab's highest atom under the layer alone. Atoms count as bonded within 1.22 times the sum of their covalent radii plus 0.1 Å, and hollows of different stacking aren't told apart. Wavenumbers are with the slab held still, so by the reduced mass the stretch of a bond to one of its atoms is too low, by up to about half where that atom is much the lighter. The layer is held still too, so the stretch of a heavy atom's bond to one of its light atoms can be several times too low. The layer's copies are spectators, and whatever the equation names is added to them. Every structure has that same count, which stay whole on the slab but are arranged anew, and its energy is taken against the layer alone, as its own search arranged it, which needn't be the lowest way. What is added can squeeze the spectators into the rest of a small cell, which can cost more than on a wide face at this coverage. Only a metal atom that is added, bare or in a complex, may bond to spectators, and not if one of its ligands is their like. Any other bond to one counts as another species, and so as another step. Whether such a layer would form, or last at a process's temperature, isn't tested here. Each reactant and product is at its lowest found, in a cell of its own with the whole layer. But SiH3CH3* was sought by landing the free molecule, so a lower form may lie behind a barrier. A path may pass through such a form, and the values still count from the given one.", "the_layer_alone_in_rev-vdW-DF2": {"copies_by_their_bonds": {"C to 1 Si": 7, "C to 1 Mo and 1 Si; H to 1 Mo": 1}, "it_rebuilds_the_face": "It moves atoms of the slab by up to about 1.2 Å."}, "search": "The learned potential PET-MAD began 18 scans and 40 guesses with the bonds half made, tried tops in 112 further arrangements of the spectators, and refined the lowest. A further search put DFT's top on the clean face among the spectators. Another search began from a low pose of SiH3CH3* that DFT had relaxed. DFT tried only the lowest few paths, and a lower one may exist. Moves between sites, of the spectators too, are taken to be faster than the step.", "known_errors": ["Against 15 barriers of small molecules on Ru, Rh, Ir and NiAl, derived from measurements (three are those of functionals that match molecular beams, one of them RPBE), the mean absolute error was 0.41 eV (46% of the mean size) in rev-vdW-DF2, 0.50 (55%) in r²SCAN+rVV10, 0.35 (39%) in optB88-vdW and 0.16 (18%) in RPBE. On average rev-vdW-DF2 put the 7 from the gas 0.56 eV (77%) too low, the 5 splittings on the surface 0.29 eV (31%) too low and the 3 recombinations 0.28 eV (22%) too high. In rev-vdW-DF2, 29 differences between them of over 0.2 eV (0.87 on average) were 58% off, and 86% had the right sign. So rev-vdW-DF2 missed our pass mark (0.2 eV and 25%, with differences under 50% off and 85% right in sign). RPBE met it. Trends between faces are barely tested. No measured case had a halogen, a precursor or a large ligand, or was on Mo or a silicide.", "That check is of clean faces. Among spectators only two values were checked, water's binding among O on Ru and CO's barrier to burning among O on Rh (with 0.44 of a layer, against the measured 0.5), and the mean absolute error was 0.18 eV (20% of the mean size) in rev-vdW-DF2, 0.33 (37%) in r²SCAN+rVV10, 0.18 (21%) in optB88-vdW and 0.27 (30%) in RPBE. These are too few for a pass.", "A lower arrangement may exist. A fragment that is no step's reactant has seldom had such a start.", "Of 161 random states and tops on covered faces, a search twice as long from another seed found one lower by over 0.1 eV for 29 (18%), by 1.12 eV at most, and only a higher one for 25. It found one for 1 of the 2 that had none.", "In 14 random cases with no spin in the narrower cells, VASP's r²SCAN+rVV10 gave the saddles' heights over their two ends within 0.008 eV of this program's on average (1.0% of their mean size), and 0.04 eV at worst."], "outcome": "The top is a saddle that was converged on DFT's forces, with a negative curvature along its mode. DFT relaxations from its two sides gave the structures before and after it. Those could stop at 0.05 eV/Å, so either may be a shelf and no true minimum.", "top_above_the_reactants_eV": {"covered": {"r²SCAN+rVV10": 3.0, "optB88-vdW": 3.1, "RPBE": 3.99}, "clean": {"rev-vdW-DF2": 1.24, "r²SCAN+rVV10": 1.25, "optB88-vdW": 1.35, "RPBE": 1.48}}, "top_above_the_free_molecule_eV": {"covered": {"r²SCAN+rVV10": 2.77, "optB88-vdW": 2.77, "RPBE": 4.13, "signs": "agree"}, "clean": {"rev-vdW-DF2": 0.93, "r²SCAN+rVV10": 0.93, "optB88-vdW": 0.97, "RPBE": 1.62}}, "top_above_the_products_eV": {"covered": {"optB88-vdW": 2.35, "RPBE": 2.13}, "clean": {"rev-vdW-DF2": 2.34, "r²SCAN+rVV10": 2.49, "optB88-vdW": 2.43, "RPBE": 2.56}}, "reaction_energy_eV": {"covered": {"optB88-vdW": 0.75, "RPBE": 1.86, "signs": "agree"}, "clean": {"rev-vdW-DF2": -1.09, "r²SCAN+rVV10": -1.25, "optB88-vdW": -1.08, "RPBE": -1.08}}, "rise_of_the_top_from_the_clean_face_eV": {"r²SCAN+rVV10": 1.83, "optB88-vdW": 1.8, "RPBE": 2.51, "signs": "agree"}, "rates": {"about": "By transition-state theory, at kT/h over the highest in free energy of the top and the two sides, with no tunnelling, diffusion or count of equivalent paths. Where two fragments meet, a constant is per site, and is to be multiplied by both coverages. The adsorbate's atoms vibrate harmonically on a rigid slab, with imaginary modes and those under 50 cm⁻¹ raised to that, which understates the entropy of what is loosely bound. They leave out the layer's own vibrations and the entropy of its arrangements.", "°C": [200, 300, 400], "forward": {"rev-vdW-DF2_zero_point_change_to_the_top_eV": -0.02, "rev-vdW-DF2_prefactor_over_the_top_at_300_°C_per_s": "4.5e+10", "log10_rate_constant_per_s": {"rev-vdW-DF2": [-20.0, -14.7, -10.9], "r²SCAN+rVV10": [-21.1, -15.5, -11.7], "optB88-vdW": [-22.1, -16.4, -12.4], "RPBE": [-31.6, -24.2, -19.1], "range": [11.6, 9.5, 8.2], "range_without_RPBE": [2.1, 1.7, 1.5]}}, "backward": {"rev-vdW-DF2_zero_point_change_to_the_top_eV": -0.01, "rev-vdW-DF2_prefactor_over_the_top_at_300_°C_per_s": "1.3e+13", "log10_rate_constant_per_s": {"rev-vdW-DF2": [-10.5, -6.3, -3.4], "r²SCAN+rVV10": [-11.6, -7.3, -4.2], "optB88-vdW": [-11.9, -7.5, -4.4], "RPBE": [-9.5, -5.5, -2.7], "range": [2.4, 2.0, 1.7], "range_without_RPBE": [1.4, 1.2, 1.0]}}, "from_the_gas": {"about": "Of an ideal gas that is trapped at every collision, and then either leaves or takes this step, on 15 sites a nm². It assumes a free way to where the path begins, which may be a ready hole in the layer, so the real chance may be orders of magnitude lower.", "collisions_per_site_and_s_at_10_Pa": [12000.0, 11000.0, 10000.0], "log10_chance_per_collision_if_the_way_in_is_free": {"rev-vdW-DF2": [-32.6, -27.5, -23.9], "r²SCAN+rVV10": [-33.7, -28.4, -24.7], "optB88-vdW": [-33.7, -28.4, -24.7], "RPBE": [-48.2, -40.4, -34.9], "range": [15.6, 12.9, 11.0], "range_without_RPBE": [1.1, 0.9, 0.8]}}}, "in_rev-vdW-DF2": {"apart": {"SiH3CH3*": "it lies clear of the slab", "CH3*": "C to 1 Si", "SiH3*": "Si to 1 Mo and 3 Si; H to 1 Si"}, "along_the_path": {"before": {"eV_against_the_top_on_the_structures_mesh": -1.73, "parting_C1–Si5_Å": 1.88, "bonded": "it lies clear of the slab"}, "top": {"eV_against_the_top_on_the_structures_mesh": 0.0, "parting_C1–Si5_Å": 2.24, "bonded": "C to 1 Si; Si to 1 Si"}, "after": {"eV_against_the_top_on_the_structures_mesh": -1.61, "parting_C1–Si5_Å": 3.12, "bonded": "C to 1 Si; Si to 1 Mo and 2 Si"}}, "at_the_top": {"bonds_to_the_slab_Å": {"Si5–Si(s)": [2.46]}, "own_bonds_Å": {"C1–H2": 1.09, "C1–H3": 1.1, "C1–H4": 1.1, "C1–Si5": 2.24, "Si5–H6": 1.5, "Si5–H7": 1.49, "Si5–H8": 1.52}, "bader_charge_e": -0.2, "bader_charges_e": {"C1": -0.52, "H2": 0.04, "H3": 0.03, "H4": 0.02, "Si5": 2.19, "H6": -0.66, "H7": -0.65, "H8": -0.65}, "work_function_eV": {"the_layer_alone": 4.03, "with_it": 3.95}, "wavenumbers_cm-1": "235i 100 108 118 194 238 309 361 563 629 683 737 826 946 1019 1136 1369 1386 1906 2071 2154 2944 3027 3084", "to_the_nearest_spectators_Å": ["H2–H(l) 2.27", "H7–H(l) 2.35", "H4–H(l) 2.40"]}}, "notes": ["In RPBE the reactant lies above the free molecule at this structure, so barriers and rates from that state mean little there."], "doubts": ["Some of these results are doubtful; see the notes after them."], "notes_on_the_results": {"doubts": ["SiH3CH3*, with the layer, moves an atom of the slab by about 1.46 Å, so it doesn't simply lie on the face as that was cut.", "CH3*, with the layer, moves an atom of the slab by about 0.78 Å, so it doesn't simply lie on the face as that was cut.", "SiH3*, with the layer, moves an atom of the slab by about 1.19 Å, so it doesn't simply lie on the face as that was cut.", "The top, with the layer, moves an atom of the slab by about 0.83 Å, so it doesn't simply lie on the face as that was cut.", "The clean face's top moves distant atoms of the slab by up to 0.45 Å, so its energy may include a change of the face itself."]}, "run_times": ["a search for a fragment's layers with the learned potential PET-MAD (156 atoms): 6,639 s on 16 vCPUs (AMD EPYC).", "anneals by molecular dynamics, and relaxations with a learned potential, and not DFT (116 atoms): 93 s on one shared H100.", "relaxations with a learned potential, and not DFT (116 atoms): 1 s on one shared H100.", "rev-vdW-DF2 relaxation of a slab in our DFT code, 5 runs (116 atoms): 142 to 302 s each on 16 vCPUs (AMD EPYC).", "rev-vdW-DF2 single point on a slab in our DFT code, with a search for lower electronic states, 4 runs (116 to 124 atoms): 44 to 306 s each on 16 vCPUs (AMD EPYC, Intel Xeon).", "a search for a fragment's poses with the learned potential PET-MAD (92 atoms): 334 s on 16 vCPUs (AMD EPYC).", "a search for a step's saddles with the learned potential PET-MAD, 4 runs (92 to 124 atoms): 1,328 to 4,520 s each on 16 vCPUs (AMD EPYC, Intel Xeon).", "a search for a fragment's poses among spectators with the learned potential PET-MAD (124 atoms): 1,409 s on 16 vCPUs (Intel Xeon).", "rev-vdW-DF2 search for a saddle and its ends in our DFT code, with the learned potential PET-MAD choosing the steps, 4 runs (124 atoms): 897 to 3,749 s each on 16 vCPUs (AMD EPYC, Intel Xeon).", "r²SCAN+rVV10 single point on a slab in our DFT code, with a search for lower electronic states, 2 runs (116 to 124 atoms): 129 to 270 s each on 16 vCPUs (AMD EPYC, Intel Xeon).", "optB88-vdW single point on a slab in our DFT code, with a search for lower electronic states, 2 runs (116 to 124 atoms): 40 to 128 s each on 16 vCPUs (AMD EPYC, Intel Xeon).", "RPBE single point on a slab in our DFT code, with a search for lower electronic states, 2 runs (116 to 124 atoms): 109 to 132 s each on 16 vCPUs (Intel Xeon).", "rev-vdW-DF2 force constants of an adsorbate by finite differences in our DFT code, 2 runs (124 atoms): 265 to 299 s each on 16 vCPUs (AMD EPYC)."]}